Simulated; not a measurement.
{"formula": "Fe2VSe4", "space_group": "C2/m", "property": "Raman spectrum", "method": {"name": "harmonic modes at Γ, from force constants by displacements in r²SCAN+rVV10", "program": "The DFT code, with our own scripts for the modes and their symmetries", "known_error": "In our tests on 8 metals, half of 23 measured Raman lines were met within 2.1%, but three were 13 to 15% off."}, "notes": ["Only a few kinds of bond are examined in naming a mode's motion, so it may also stretch others.", "The lines' areas aren't calculated.", "Scattering by magnons is left out.", "The k-points can move a metal's low modes far: in our tests a denser mesh raised one by half in one metal, and made a large imaginary one real in another.", "Wavevectors q are in the reciprocal axes of the conventional cell.", "The remaining notes are on the crystal's structure and ground state.", "Without a U, r²SCAN+rVV10 can turn an insulating sulfide or selenide with moments into a metal, as r²SCAN did GaV₄S₈ in our tests, though most such metals had no gap in HSE06 either.", "r²SCAN+rVV10 can give a metal moments that are too large, or that the real one lacks, and can choose the wrong order."], "caution": "Some of these results are doubtful; see the notes after them.", "values": {"lines_allowed_by_symmetry": 9, "strongest_line_cm-1": null, "strongest_line_percent_of_area": null, "strongest_line_efficiency_1e-9_per_cm_per_sr": null, "total_efficiency_1e-9_per_cm_per_sr": null, "lines": [{"frequency_cm-1": 79, "symmetry": "Bg", "kinetic_energy_and_motion": "Fe 51%, Se 49%"}, {"frequency_cm-1": 86, "symmetry": "Ag", "kinetic_energy_and_motion": "Se 51%, Fe 49%"}, {"frequency_cm-1": 109, "symmetry": "Ag", "kinetic_energy_and_motion": "Se 51%, Fe 49%"}, {"frequency_cm-1": 153, "symmetry": "Bg", "kinetic_energy_and_motion": "Se 98%"}, {"frequency_cm-1": 164, "symmetry": "Ag", "kinetic_energy_and_motion": "Se 86%"}, {"frequency_cm-1": 182, "symmetry": "Ag", "kinetic_energy_and_motion": "Se 85%"}, {"frequency_cm-1": 184, "symmetry": "Bg", "kinetic_energy_and_motion": "Se 54%, Fe 46%; stretches Fe–Se"}, {"frequency_cm-1": 207, "symmetry": "Ag", "kinetic_energy_and_motion": "Se 80%, Fe 20%; stretches Fe–Se"}, {"frequency_cm-1": 219, "symmetry": "Ag", "kinetic_energy_and_motion": "Fe 53%, Se 47%; stretches Fe–Se"}], "optical_modes_by_where_symmetry_allows_them": {"Raman": "6Ag + 3Bg", "infrared": "3Au + 6Bu"}}, "structure": {"cell": {"a": 13.098, "b": 3.606, "c": 6.497, "beta": 119.2}, "sites": [["Fe", "4i", 0.2482, 0, 0.2858], ["V", "2a", 0, 0, 0], ["Se", "4i", 0.117, 0, 0.455], ["Se", "4i", 0.369, 0, 0.0321]], "relaxed_in": "r²SCAN+rVV10", "starting_structure": "a calculated one from the Materials Project"}, "ground_state": {"method": "r²SCAN+rVV10", "program": "dft", "energy_above_hull_meV_per_atom": 60, "magnetic_order": "antiferromagnetic"}, "notes_on_the_results": {"notes": ["In r²SCAN+rVV10 the crystal has no gap, so any laser would be in resonance.", "Its harmonic spectrum, by frozen waves, has a mode of 43i cm⁻¹ at q = (1/2, 1/2, 0), so the crystal may distort at 0 K, and all of this is for the undistorted structure. r²SCAN can invent an imaginary mode in a magnetic metal: in our test it gave a stable ferromagnet (hcp Co) a large one, in two programs.", "The remaining notes are on the crystal's structure and ground state.", "Another structure of this formula, one from the Materials Project in space group Cm, lies 18 meV per atom below the crystal."]}, "run_times": {"this_property": ["r²SCAN+rVV10 finite-difference Γ-point phonons with their ground state (14 atoms, 384 k-points, spin-polarised): 59 min on 16 vCPUs (AMD EPYC)."]}}